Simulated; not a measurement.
{"formula": "AgZnPS4", "space_group": "Pna2_1", "property": "point defect", "of": {"defect": "interstitial S"}, "method": {"name": "HSE06 supercell at one k-point, with the atoms held where r²SCAN left them after a search in PBEsol, and corrected for its size", "program": "VASP 6.6.1, with our DFT code for the band gap and the permittivities, and pydefect 0.10.1 for the correction"}, "notes": ["Charges from +2 to −2 were calculated, in a supercell of 56 atoms whose images lie 9.8 Å apart. There, at one mean-value k-point, away from Γ, VASP relaxed 16 defect structures with PBEsol, and then, with r²SCAN, the best at each charge that the defect held. A relaxation stops, often at its first step in the second functional, once it is predicted to gain under 4 meV more in the first or 8 meV in the second, and that gain is counted. One that runs out of steps may have up to 50 meV left. The size correction (after Kumagai and Oba) uses a static permittivity of 8.4 to 8.7 by axis.", "Only its likeliest places were calculated, so a lower one may have been missed. Only the nearest neighbours are listed, so longer bonds may be left out.", "The remaining notes are on the crystal's structure and ground state.", "r²SCAN puts Cu's and Ag's filled d levels too high, so such a compound's gap is typically 0.6 to 1.1 eV too narrow, and can close."], "caution": "Some of these results are doubtful; see the notes after them.", "structure": {"cell": {"a": 12.589, "b": 7.609, "c": 6.117}, "sites": [["Ag", "4a", 0.0731, 0.2195, 0], ["Zn", "4a", 0.1589, 0.4846, 0.4966], ["P", "4a", 0.0952, 0.7314, 0.9945], ["S", "4a", 0.0624, 0.2326, 0.4133], ["S", "4a", 0.113, 0.7482, 0.3295], ["S", "4a", 0.168, 0.9465, 0.8549], ["S", "4a", 0.1696, 0.5099, 0.881]], "relaxed_in": "r²SCAN", "starting_structure": "a measured one from the Crystallography Open Database"}, "values": {"host_band_gap_eV": 3.4, "stable_charges": null, "transition_levels": [{"charges": "+2/0", "above_valence_band_eV": null, "below_conduction_band_eV": null}, {"charges": "0/-2", "above_valence_band_eV": 2.7, "below_conduction_band_eV": 0.69}]}, "ground_state": {"method": "r²SCAN", "program": "our DFT code", "energy_above_hull_meV_per_atom": 0, "magnetic_order": "none"}, "notes_on_the_results": {"notes": ["VASP then ran HSE06 on five of the defect's structures and on the perfect cell, with the atoms held. Those are the states that were stable in r²SCAN or might become so, and the hybrid hasn't tested any other charge. The valence-band top is the perfect cell's highest level, moved by r²SCAN's step from its k-point to the true top, and the gap of 3.4 eV is HSE06's by our DFT code.", "As the Fermi level rises through the gap, the defect's charge seems to go from +2 to 0, then −2. (+2/0) isn't settled: at a charge of +1, no state was found that holds its electron, but with a calculated band mass of 1 free-electron masses that would be bound too tightly for a hydrogen-like model. Whatever that state's energy, the charges +2 and 0 cross 0.51 eV above the valence-band top and 2.88 eV below the conduction-band bottom. The charge of 0 may not be stable at all, since the state at a charge of +1 may lie lower. (0/−2) lies 2.70 eV above the valence-band top and 0.69 eV below the conduction-band bottom. It takes more than one electron at once (negative U), and there the charge −1 lies 0.43 eV higher.", "Counting from the valence-band top, the study from r²SCAN's energies, in the same gap, has (+2/0) unsettled at 0.48 eV; (0/−2) at 2.62 eV.", "At a charge of −2, it has 1 P at 2.22 Å, 1 Ag at 2.37 Å and 2 Zn at 2.39 to 2.47 Å, and one Ag atom has moved 1.1 Å off its site. At a charge of 0, it has 1 S at 2.01 Å and 1 P at 2.07 Å, and one S atom has moved 0.9 Å away from it. At a charge of +2, it has 2 S at 2.07 Å.", "HSE06 often makes so wide a gap too narrow, by a few tenths of an eV or, in the widest, by over 2 eV, so levels may lie further from one edge or both than is given, and one just inside the true gap may be missed."], "on_the_method": {"known_error": "This sort of defect wasn't checked systematically, but donors' levels deeper than 0.1 eV were 0.3 eV from measured ones on average, and anion vacancies' 0.5 eV."}}, "run_times": {"this_property": ["Our DFT code, r²SCAN single point (28 atoms, 18 k-points): 26 s on 4 vCPUs (AMD EPYC).", "Our DFT code, HSE06 single point with band energies (28 atoms, 18 k-points, bands at 5 k-points): 3.5 min on 32 vCPUs (AMD EPYC).", "Our DFT code, r²SCAN single point with band energies (28 atoms, 32 k-points, bands at 4 k-points): 37 s on 4 vCPUs (AMD EPYC).", "Our DFT code, r²SCAN DFPT Γ-point phonons, permittivity and Born charges with their ground state (28 atoms, 36 k-points, further k-points of its own for the field's response): 5.1 min on 16 vCPUs (AMD EPYC).", "pydefect, finite-size charge corrections, 24 runs: 2 to 4 s each on 4 vCPUs, summing to 59 s.", "Its runs, timed or not, include those on the perfect crystal, and the semilocal search for the defect's structures."]}}